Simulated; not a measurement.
{"formula": "Zr3NiSb7", "space_group": "Pnma", "property": "electric field gradients and quadrupole couplings", "method": {"name": "r²SCAN", "program": "our DFT code", "known_error": "In our tests on 74 crystals, 83 quadrupole couplings of various elements lay typically 10% from the measured ones, and within 25% four times in five, though small ones can be far off."}, "notes": ["The gradients are for atoms at rest. Vzz is the tensor's principal value of largest size. A coupling is the size of eQVzz/h, for the isotope's tabulated quadrupole moment Q (Stone, IAEA, INDC(NDS)-0833, 2021). A site's number counts its element's sites in the structure's order.", "Spin–orbit coupling is left out, which can move the gradients at and beside Sb. In our tests it moved some heavy elements' by next to nothing, and Bi's in Bi₂Se₃ by over half.", "The gradient at Ni is less sure than the known error says. In our repeats of gradients over 0.3 × 10²¹ V/m² that passed our other checks, our DFT code's and VASP's sizes differed by over a quarter at 17 of 48 sites of Ni and 12 of 44 of Ir, against 4% of all others."], "caution": "Some of these results are doubtful; see the notes after them.", "structure": {"cell": {"a": 17.617, "b": 3.953, "c": 14.439}, "sites": [["Zr", "4c", 0.1077, 0.25, 0.0896], ["Zr", "4c", 0.1294, 0.25, 0.5291], ["Zr", "4c", 0.1533, 0.25, 0.8089], ["Ni", "4c", 0.0619, 0.25, 0.3112], ["Sb", "4c", 0.209, 0.25, 0.3136], ["Sb", "4c", 0.2528, 0.25, 0.9779], ["Sb", "4c", 0.272, 0.25, 0.6449], ["Sb", "4c", 0.4098, 0.25, 0.175], ["Sb", "4c", 0.4294, 0.25, 0.439], ["Sb", "4c", 0.4626, 0.25, 0.9229], ["Sb", "4c", 0.4782, 0.25, 0.7028]], "relaxed_in": "r²SCAN", "starting_structure": "a measured one from the Crystallography Open Database"}, "values": {"sites": {"Zr1": {"Vzz_1e21_V_per_m2": -3.69, "asymmetry": 0.69, "isotope": "91Zr", "quadrupole_coupling_size_MHz": 15.7, "highest_NQR_line_MHz": 4.38}, "Zr2": {"Vzz_1e21_V_per_m2": -6.44, "asymmetry": 0.47, "isotope": "91Zr", "quadrupole_coupling_size_MHz": 27.4, "highest_NQR_line_MHz": 7.91}, "Zr3": {"Vzz_1e21_V_per_m2": -4.11, "asymmetry": 0.33, "isotope": "91Zr", "quadrupole_coupling_size_MHz": 17.5, "highest_NQR_line_MHz": 5.14}, "Ni": {"Vzz_1e21_V_per_m2": 1.5, "asymmetry": 0.75, "isotope": "61Ni", "quadrupole_coupling_size_MHz": 5.86, "highest_NQR_line_MHz": 3.19}, "Sb1": {"Vzz_1e21_V_per_m2": -31.1, "asymmetry": 0.78, "Vzz_axis": "towards a neighbouring Ni", "isotope": "121Sb", "quadrupole_coupling_size_MHz": 409, "highest_NQR_line_MHz": 112}, "Sb2": {"Vzz_1e21_V_per_m2": -27.4, "asymmetry": 0.39, "Vzz_axis": "at 42° to its shortest bond (to Zr)", "isotope": "121Sb", "quadrupole_coupling_size_MHz": 360, "highest_NQR_line_MHz": 105}, "Sb3": {"Vzz_1e21_V_per_m2": -25.4, "asymmetry": 0.84, "Vzz_axis": "at 43° to its shortest bond (to Zr)", "isotope": "121Sb", "quadrupole_coupling_size_MHz": 333, "highest_NQR_line_MHz": 90.4}, "Sb4": {"Vzz_1e21_V_per_m2": 26.8, "asymmetry": 0.17, "Vzz_axis": "towards a neighbouring Ni", "isotope": "121Sb", "quadrupole_coupling_size_MHz": 352, "highest_NQR_line_MHz": 105}, "Sb5": {"Vzz_1e21_V_per_m2": 5.15, "asymmetry": 0.57, "Vzz_axis": "towards a neighbouring Zr", "isotope": "121Sb", "quadrupole_coupling_size_MHz": 67.6, "highest_NQR_line_MHz": 19.2}, "Sb6": {"Vzz_1e21_V_per_m2": 12.9, "asymmetry": 0.99, "isotope": "121Sb", "quadrupole_coupling_size_MHz": 170, "highest_NQR_line_MHz": 45.0}, "Sb7": {"Vzz_1e21_V_per_m2": 17.7, "asymmetry": 0.82, "Vzz_axis": "at 49° to its shortest bond (to Ni)", "isotope": "121Sb", "quadrupole_coupling_size_MHz": 232, "highest_NQR_line_MHz": 63.3}}}, "ground_state": {"method": "r²SCAN", "program": "our DFT code", "energy_above_hull_meV_per_atom": 14, "magnetic_order": "none"}, "notes_on_the_results": {"notes": ["By Löwdin's projections, Sb1's p orbital along the axis of Vzz holds 1.34 electrons, and the two across it 1.02 each on average; Sb2's p orbital along the axis of Vzz holds 1.32 electrons, and the two across it 1.06 each on average; Sb4's p orbital along the axis of Vzz holds 1.04 electrons, and the two across it 1.21 each on average. These counts move charge from anions to cations, so they compare only between sites with like neighbours, and to about 0.03 electron. In our tests such counts followed large changes of a gradient, but not always those of about 10%.", "At Zr1, Zr2, Zr3 and Ni, a coarser mesh of k-points may change the gradient by up to a quarter, or by 0.04 × 10²¹ V/m² where it is small.", "Where the asymmetry is near 1, Vzz's sign and axis say little."]}, "run_times": {"this_property": ["Our DFT code, r²SCAN single point with electric field gradients, 2 runs (44 atoms): 56 s (72 k-points) and 1.7 min (108 k-points) on 16 vCPUs (AMD EPYC).", "Our DFT code, r²SCAN single point (44 atoms, 108 k-points): 3.4 min on 16 vCPUs (AMD EPYC).", "Together these used 96 vCPU-minutes."]}}